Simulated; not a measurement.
{"formula": "Ca2CrRuO6", "space_group": "C2/m", "property": "dielectric response", "method": {"name": "r²SCAN+U (U = 1 eV on Cr) finite displacements for the vibrations and the Born charges, by forces and Berry phases, and HSE06 perturbation theory for the electronic permittivity, at 0 K, in its magnetic order", "program": "dft", "known_error": "In our tests of this method on magnetic insulators in which HSE06 gave a value, most of them with a U, the electronic permittivity was typically 5% from the measured one (12 crystals, whose mean errors reached 10%), and the static one typically 7% (15, many measured at room temperature, whose mean errors reached 21%), but no tested crystal had a moment on a 4d or 5d metal."}, "notes": ["Perturbation theory here doesn't take r²SCAN with spin, so the electronic permittivity is HSE06's, on the same structure.", "The indices and the reflectance, at normal incidence, hold well below the gap and above the vibrations, and the polarisability is by Clausius and Mossotti's relation. A single permittivity is a mean over directions, and the single index and the reflectance follow from the mean electronic permittivity. The principal indices are listed lowest first, and the birefringence is their spread.", "Tensors have x along a and y in the plane of a and b, and a Born tensor is that of the atom at its site's listed position, with a row for each direction of the field. An element's sites are numbered in the structure's order.", "The listed frequencies are harmonic, at Γ and transverse, with each degenerate set given once. Stability away from Γ wasn't calculated.", "The remaining notes are on the crystal's structure and ground state.", "r²SCAN+U can choose the wrong magnetic order, or give one to a crystal that really has none."], "caution": "Some of these results are doubtful; see the notes after them.", "values": {"static_permittivity": 24.8, "electronic_permittivity": 6.33, "ionic_permittivity": 18.4, "refractive_index": 2.52, "principal_refractive_indices": [2.499, 2.509, 2.538], "birefringence": 0.039, "reflectance_below_the_gap": 0.186, "electronic_polarisability_Å3_per_formula_unit": 16.9, "static_permittivity_tensor": [[24.3, 0, 2.1], [0, 30.3, 0], [2.1, 0, 19.7]], "electronic_permittivity_tensor": [[6.42, 0, 0.05], [0, 6.25, 0], [0.05, 0, 6.31]], "born_charges_e": [{"site": "Ca", "mean": 2.49, "tensor": [[2.48, 0, 0.05], [0, 2.49, 0], [-0.21, 0, 2.51]]}, {"site": "Cr", "mean": 4.15, "tensor": [[4.28, 0, 0.12], [0, 3.97, 0], [0.03, 0, 4.19]]}, {"site": "Ru", "mean": 7.64, "tensor": [[7.95, 0, 1.32], [0, 7.47, 0], [-1.4, 0, 7.48]]}, {"site": "O1", "mean": -2.83, "tensor": [[-3.53, 0, -1.94], [0, -1.52, 0], [-1.21, 0, -3.42]]}, {"site": "O2", "mean": -2.78, "tensor": [[-2.53, 0.98, 0.58], [1.45, -3.35, -1.08], [1.05, -1.27, -2.46]]}], "infrared_active_frequencies_cm-1": [138, 198, 239, 276, 298, 311, 337, 339, 347, 354, 367, 396, 561, 567, 610], "permittivity_that_each_adds": [4.66, 1.5, 0.19, 0.1, 0.27, 3.02, 1.02, 0.54, 1.09, 0.67, 0.86, 1.24, 1.11, 1.35, 0.82], "other_optical_frequencies_cm-1": [94, 112, 208, 209, 230, 307, 400, 429, 447, 634, 650, 767], "highest_polar_longitudinal_frequency_cm-1": 794}, "structure": {"cell": {"a": 9.318, "b": 5.39, "c": 5.431, "beta": 125.6}, "sites": [["Ca", "4i", 0.2502, 0, 0.7369], ["Cr", "2a", 0, 0, 0], ["Ru", "2d", 0, 0.5, 0.5], ["O", "4i", 0.2512, 0, 0.1624], ["O", "8j", 0.0488, 0.2502, 0.2996]], "relaxed_in": "r²SCAN+U (U = 1 eV on Cr)", "starting_structure": "a calculated one from the Alexandria database"}, "ground_state": {"method": "r²SCAN+U", "program": "dft", "energy_above_hull_meV_per_atom": 17, "magnetic_order": "ferrimagnetic"}, "notes_on_the_results": {"notes": ["Of the 18.4 that the ions add to the mean permittivity, 4.66 comes from the vibration at 138 cm⁻¹ (kinetic energy 59% Ca and 35% O), 3.02 from that at 311 cm⁻¹ (48% Cr and 44% O) and 1.50 from that at 198 cm⁻¹ (75% Ca and 12% Ru). The polar vibrations' mean frequency, weighted by what each adds and taken over inverse squares, is 222 cm⁻¹.", "The lowest optical vibration's kinetic energy is 100% O, and the highest one's 100% O.", "Where the gap without exact exchange is narrow or closed, as it is here, HSE06's electronic permittivity can be far off.", "The structure's symmetry forbids piezoelectricity.", "For comparison, the crystal was relaxed again and calculated wholly in PBEsol, with a U of 2.8 eV on Cr and 3.5 eV on Ru. Its volume there is 1.2% smaller. Its gap on the k-mesh is then 0.68 eV. That gives a mean electronic permittivity of 9.70 and a static one of 28.4, with the lowest vibration at 103 cm⁻¹. That relaxation, and any run in PBEsol with phonons or Berry phases, count in this record's times, but not in its values.", "The remaining notes are on the crystal's structure and ground state.", "The crystal lies 17 meV per atom above another structure of this formula, one built by analogy with a form of Ca₂FeRuO₆, in space group P2_1/c.", "The crystal has moments on Ru, which has no U, and in our tests on such compounds the gap in r²SCAN+U was typically a third of HSE06's.", "The ground state leaves out spin–orbit coupling, which is strong on Ru, and can change or remove the moments, and with them the order and any gap."]}, "run_times": {"this_property": ["r²SCAN+U finite-difference Γ-point phonons with their ground state (10 atoms, 192 k-points, spin-polarised): 68 s on 16 vCPUs (AMD EPYC).", "r²SCAN+U single point with Berry-phase polarisation, 19 runs (10 atoms, 7×7×7 k-mesh, spin-polarised): 7 to 32 s each on 16 vCPUs, summing to 4.9 min.", "HSE06 single point (10 atoms, 4×4×4 k-mesh, spin-polarised): 17 s on 16 vCPUs (Intel Xeon).", "HSE06 DFPT permittivity and Born charges with their ground state (10 atoms, 4×4×4 k-mesh, further k-points of its own for the field's response, spin-polarised): 13 min on 16 vCPUs (Intel Xeon).", "PBEsol+U single point, 3 runs (10 atoms, spin-polarised): from 9 s (72 k-points) to 17 s (384 k-points) on 4 vCPUs (AMD EPYC), summing to 39 s.", "PBEsol+U relaxation (10 atoms, 192 k-points, spin-polarised, 5 steps): 6 s on 16 vCPUs (AMD EPYC).", "PBEsol+U single point with band energies (10 atoms, 7×7×7 k-mesh, bands at 284 k-points, spin-polarised): 8 s on 16 vCPUs (AMD EPYC).", "PBEsol+U single point with band energies, 2 runs (10 atoms, 7×7×7 k-mesh, spin-polarised): 14 s (bands at 27 k-points) and 15 s (bands at 15 k-points) on 4 vCPUs (AMD EPYC).", "PBEsol+U DFPT Γ-point phonons, permittivity and Born charges with their ground state (10 atoms, 7×7×7 k-mesh, further k-points of its own for the field's response, spin-polarised): 92 s on 16 vCPUs (Intel Xeon).", "Together these used 5.8 vCPU-hours."]}}